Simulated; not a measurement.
{"film": "amorphous In–Sn–Zn oxide (In:Sn:Zn = 1:1:1)", "defect": "one added H", "series": "Added H atoms in amorphous In–Sn–Zn oxide (In:Sn:Zn = 1:1:1), from site to site", "method": "Plane-wave PAW DFT in our DFT code, at the one k-point (¼, ¼, ¼) and at the film's own fixed lattice. r²SCAN found the structures, with the middle of a smooth cutoff at 330 eV in the searches and then at 540 eV. HSE06, DD-PBE0 and HISS are single points at those structures, at 510 eV. DD-PBE0 has 1/ε∞ = 0.256 of exact exchange, by the film's calculated ε∞, and HISS is a double range-separated hybrid. An even number of electrons was relaxed without spin, and then tested for a lower magnetic state in r²SCAN, but in the hybrids only at saddles with a narrow gap. \"HSE06, relaxed\" is no single point, but has each structure converged again in HSE06. At each charge DFT relaxed starting structures about the site, and for a full shell that stayed there a learned potential proposed more. The lowest form at the site was taken, which needn't be the lowest in the cell. Where hops were searched, it then settled, step by step, into any lower minimum that it reaches with its electrons kept, either over less than 0.2 eV or, if that minimum is no hop away, by a way no higher than its lowest hop. Values are for the settled form unless they say otherwise. H was searched throughout one sphere, of radius 3.5 Å about an O, so its forms lie at different places. At +1 it's a hydroxyl. At −1 it was searched as H⁻ on metal, and separately as a hydroxyl beside two electrons that metals trap within 4.2 Å of the H, and a level takes the lower of those in each method unless it says otherwise. That second search mostly began by drawing two metals together as the O between them made way, or by making room for a lone pair on any Sn, Sb or Ge. It had no learned potential, hops or settling, so how fast its form arises is unknown, and charge 0 wasn't started from it. A formation energy has the Fermi level at the conduction edge, counts O from ½O₂ and H from ½H₂ at rest, and has Kumagai and Oba's correction for a charge's images. A level (q/q′) is the Fermi level at which those charges tie. Levels are counted from the same method's conduction edge in the perfect cell, with its atoms at rest, so a negative one is in the gap and a positive one in the band. That edge is at Γ, from a 2×2×2 mesh. Electrons that spread over more than a quarter of the atoms are the band's, and give no value. Atoms' shares and charges, lengths and harmonic wavenumbers are r²SCAN's. A free energy adds the ideal gas and three modes for each atom that comes or goes, and no other change in the film's vibrations or edges. To see whether the glass itself had relaxed, each full shell's form was undone, with any missing O put back in the best of up to 25 holes. A form one hop away wasn't, and may include such a gain. It's the end of one of the lowest few hops, and others may end lower. A metal counts as bonded to O and to H within 2.65 and 2.45 Å for In, 2.6 and 2.35 Å for Sn and 2.5 and 2.25 Å for Zn. A bond to O is broken or made if it passes that by 0.15 Å on both sides. Coordinates are in Å from the O, the vacant site, the H or the middle of two H.", "film's_making": "The film is modelled by 6 cubic and periodic cells of 150 atoms, with no surface and no hydrogen of their own. They're fully oxidised (In at +3, Sn at +4, Zn at +2), so no cation dopes them, and they have no carriers. A learned potential cooled each from a melt, at 30 K/ps from 1,900 to 700 K, at no pressure. Its cations began mixed at random, and cells so small can't show whether they would separate. 1 more of this film's cells was dropped for beginning to crystallise. r²SCAN relaxed the cells to zero pressure, though a cube keeps a shear stress, mostly of 1 to 2 GPa, and aged them: it put a vacancy (neutral, and +2) or a proton at each O, or a hydride beside each metal atom, relaxed, undid that and relaxed again, and kept forms that were over 0.04 eV lower with no O–O or metal–metal bond. A wider search can still find lower ones. A sputtered or ALD film isn't made so, and its structure may differ.", "known_errors": "A random sample of defects was repeated, across some tens of amorphous oxides of In or Sn with various other cations. At the same structures, 34 r²SCAN levels differed in VASP by 0.03 eV, and 70 formation energies by 0.05 (root mean squares; 2 and 4% of the gap). From each method's conduction edge, 136 levels lay on average 0.53 eV higher in r²SCAN than in the RPA with G₀W₀'s edge, and 0.38 higher in HSE06 (20 and 14% of G₀W₀'s gap). DD-PBE0's and HISS's differed from the RPA's by 2 and 4% of it (root mean squares), though their gaps are 19 and 23% wider. None of those was a one-electron level, or that of a hydroxyl's own search. At 16 sites in ten oxides with other cations than In, Ga and Zn, about 50% more starts were added to r²SCAN's search for a hydroxyl at −1. Fourteen kept their energy within 0.05 eV. One came out 0.09 eV higher, and one 0.74 lower, which lowers its level by about a third of r²SCAN's gap. The following tests are of the same methods in amorphous In–Ga–Zn oxides. At 34 sites r²SCAN's search was repeated with twice the effort and another seed. Of their 60 forms, 49 kept their energy within 0.05 eV. Seven came out lower, by up to 0.4 eV (about 30% of r²SCAN's gap), and four higher, by up to 0.75. Forms in five compositions were relaxed again in cells eight times as large, in r²SCAN at the lower cutoff and with no new search. Some bare vacancies then gave their electrons to the band, and fell by 0.4 to 1.5 eV (30% of r²SCAN's gap or more), so the small cell can hold forms that a film wouldn't. They were all three neutral ones whose filled level lay within 0.3 eV of the conduction edge, three of 13 from there to 0.7, and seven of nine at +1 within 0.6, but none of 13 deeper forms. With electrons kept at the defect, 39 levels moved by 0.05 eV (root mean square; 4% of that gap), and 81 formation energies by 0.06, but 20 others, in which more than five atoms move over 0.5 Å, by 0.18 (15%). Those tests were made before the hydroxyl was searched at −1. With about twice the starts its energy stayed within 0.05 eV at 17 of 24 sites, fell at six, by up to 0.3 eV (about 25% of r²SCAN's gap), and rose at one, by 0.4. A site then also starts from the whole cell's other minima, which lowered about one in eight, by a median of 0.3 eV and up to 1.2. Others may be missed by as much. In cells eight times as large, 20 forms with two electrons trapped beside one H were relaxed again too. Five of the nine whose filled level lay over r²SCAN's conduction edge or within 0.3 eV of it gave them to the band, but none of 11 deeper ones. With their electrons kept, their levels moved by 0.05 eV (root mean square; 3% of r²SCAN's gap). With the hydroxyl, 13 r²SCAN levels differed in VASP by 0.02 eV (2% of the gap), and 11 lay on average 0.57 eV over the RPA's, HSE06's 0.36 over, DD-PBE0's 0.04 under and HISS's 0.06 over (19, 12, 1 and 2% of G₀W₀'s gap). The correction for images puts its whole charge at the H, which by a model of two point charges lowers its level by about 0.02 eV.", "lab_check": "Nothing that this method gives for defects in this film has been checked against measurements. Against six measured amorphous oxides with Sn or Mg, HSE06's gaps were on average 31% too narrow, and HISS's and DD-PBE0's 12 and 15% off (root mean squares). What follows is of the same method in oxides of In, Ga and Zn alone. We found no measured thermodynamic level or formation energy of this defect in an amorphous film, so those and their trends with composition are unchecked. r²SCAN and HSE06 make H a shallow donor in crystalline ZnO, In₂O₃ and β-Ga₂O₃, as H or muonium is observed to be, while DD-PBE0 and HISS put its (+1/−1) level 0.3 eV under β-Ga₂O₃'s conduction edge. In dense amorphous InGaZnO₄ each method makes the lowest H⁺ stabler than the lowest H⁻ up to the conduction edge, in all eight cells, and in HSE06 no neutral atom was stable at any of 58 sites, as measured carriers and muons imply. A hydroxyl beside two trapped electrons, which was searched after that check, is stabler than the cell's lowest H⁺ at the edge in one of them in DD-PBE0 and HISS, and in none in r²SCAN or HSE06. With no bar set, H⁻'s filled level there (at the 50 or so sites where it stood out from the valence band) was on average 27% shallower in HSE06 than a measured state that grows with H but may be OH's, and 3 to 6% deeper in HISS and DD-PBE0. Five of hydrogen's harmonic wavenumbers in crystalline ZnO and In₂O₃ were 5.3% from measured ones in r²SCAN (root mean square, with the stretches' anharmonicity taken out), which just misses our bar of 5%. HSE06's gap of amorphous InGaZnO₄ is 21% under measured ones, and DD-PBE0's and HISS's are 8 to 9% over.", "cell": {"atoms": "In20 Sn20 Zn20 O90", "side_Å": 12.39, "film's_density_g/cm³": 6.49}, "site": "cell 6, site 124, an O that was chosen at random, apart from its cell's others", "cell's_gap_eV": {"r²SCAN": 0.93, "HSE06": 1.97, "DD-PBE0": 2.72, "HISS": 2.87, "HSE06, relaxed": 2.05}, "calculated_static_permittivity_in_the_correction": 15.0, "charges": [{"charge": "+1", "starting_structures": "51, of which 14 went to another place or bonding", "hydrogen_is": "a hydroxyl", "hydrogen": [{"nearest_O_Å": 0.986, "next_O_Å": 1.81, "between_those_O_Å": 2.74, "nearest_O's_metals": "Sn at 2.20 Å (6 O), Zn at 2.21 Å (4 O), In at 2.29 Å (6 O)", "Bader_charge_e": 0.6}], "from_the_chosen_site_Å": 1.04, "film's_change": {"furthest_move": "O by 0.27 Å"}, "atoms_within_3.5_Å_xyz": "H 0.00 0.00 0.00; O -0.12 -0.03 0.98; O 0.57 0.62 -1.60; O -0.17 -2.20 -0.73; In -1.68 1.65 1.05; Sn -0.15 -2.19 1.37; In 1.48 2.12 -0.41; In 1.21 -1.32 -1.96; Zn 1.82 0.05 2.03; O -1.97 1.83 -1.11; O 2.76 0.84 0.62; O 0.06 3.06 0.86; O 1.67 -1.84 2.05; Sn -0.76 1.76 -2.72; O -3.07 0.12 1.46", "H's_wavenumbers_cm⁻¹": [3321, 1124, 895], "formation_energy_eV": {"r²SCAN": -1.06, "HSE06": -0.87, "DD-PBE0": -0.55, "HISS": -0.45, "HSE06, relaxed": -0.81}, "of_which_the_images'_correction_in_r²SCAN_eV": 0.1}, {"charge": "0", "searched_without": "any start from the hydroxyl beside trapped electrons, which with one electron may be a form too, and the lowest", "starting_structures": "2, of which 2 gave electrons to the conduction band", "no_form": "r²SCAN found none here, and the hybrids weren't tried."}, {"charge": "−1", "searched_as": "H⁻ on metal", "starting_structures": "45, of which 3 went to another place or bonding and 16 gave electrons to the conduction band", "hydrogen_is": "H on metal", "hydrogen": [{"nearest_O_Å": 2.554, "its_metals": "Sn at 1.94 Å (5 O), In at 1.96 Å (5 O)", "Bader_charge_e": -0.47}], "from_the_chosen_site_Å": 2.58, "film's_change": {"furthest_move": "O by 0.62 Å", "move_over_0.5_Å": "1 O"}, "atoms_within_3.5_Å_xyz": "H 0.00 0.00 0.00; Sn -1.70 -0.33 0.88; In -0.43 0.28 -1.89; O -2.19 -0.62 -1.16; O -0.48 -0.20 2.56; O -1.72 1.74 0.94; Zn -0.03 1.65 2.05; O 1.04 2.39 0.68; O -1.27 -2.34 0.65; O 1.55 0.48 -2.29; O 0.16 -2.20 -2.00; O -0.95 2.28 -1.90; Sn -1.82 -2.66 -1.34; Zn 1.25 -0.71 3.19", "H's_wavenumbers_cm⁻¹": [1245, 1172, 738], "highest_filled_Kohn–Sham_level_with_over_8%_on_H,_where_near_or_over_the_valence_edge_eV": {"r²SCAN": -0.86, "HSE06": -1.65, "DD-PBE0": -2.39, "HISS": -2.48, "HSE06, relaxed": -1.7}, "formation_energy_eV": {"r²SCAN": 1.57, "HSE06": 1.44, "DD-PBE0": 1.11, "HISS": 1.03, "HSE06, relaxed": 1.41}, "of_which_the_images'_correction_in_r²SCAN_eV": 0.09, "a_lower_form_one_hop_away": {"hop": "H moves among the metals", "barrier_in_r²SCAN_eV": 0.69, "formation_energy_eV": {"r²SCAN": 1.41, "HSE06": 1.45, "DD-PBE0": 1.12, "HISS": 1.26, "HSE06, relaxed": 1.42}}, "to_add_for_a_free_energy_eV": {"for its H, against 0.05 bar of H₂": {"100 °C": 0.31, "250 °C": 0.43}}}, {"charge": "−1", "searched_as": "a hydroxyl beside two trapped electrons", "starting_structures": "124, of which 70 gave electrons to the conduction band, 7 trapped their charge elsewhere in the film and 14 went to another place or bonding. The structure given was relaxed from a minimum of another search in this cell", "hydrogen_is": "a hydroxyl", "hydrogen": [{"nearest_O_Å": 0.972, "next_O_Å": 1.96, "between_those_O_Å": 2.54, "nearest_O's_metals": "Zn at 1.93 Å (4 O), Sn at 2.13 Å (6 O)", "Bader_charge_e": 0.58}], "trapped_electrons": {"of_the_highest_filled_level": "Sn with 4 O has 22% (and gains 0.89 e), Zn with 3 O has 14% (and gains 0.24 e)", "closest_of_those_metals": "Sn–Zn at 2.61 Å, against 5.51 in the perfect film"}, "from_the_chosen_site_Å": 3.38, "film's_change": {"furthest_move": "Sn by 2.06 Å", "move_over_0.5_Å": "1 Sn, 3 Zn and 2 O", "bonds_broken": "1 In–O, 2 Sn–O and 2 Zn–O", "bonds_made": "1 Sn–O and 1 Zn–O"}, "atoms_within_3.5_Å_xyz": "H 0.00 0.00 0.00; O -0.11 -0.96 0.10; O -1.09 0.86 -1.38; Zn -0.48 -0.79 1.99; O 0.23 1.06 2.11; Sn -1.08 -1.16 -1.79; O 0.88 -0.77 -2.58; Zn 0.23 2.80 1.43; In 0.18 1.87 -2.57; O -2.99 0.73 1.00; O 1.28 -1.36 2.79; Sn -2.65 2.05 -0.57; In 2.78 -1.56 1.25; O 1.75 -2.96 0.19; Zn 1.98 0.82 2.74; O -2.93 -1.51 -1.16", "H's_wavenumbers_cm⁻¹": [3622, 1092, 665], "trapped_electrons'_Kohn–Sham_level_eV": {"r²SCAN": -0.3, "HSE06": -0.96, "DD-PBE0": -1.68, "HISS": -1.59, "HSE06, relaxed": -1.0}, "formation_energy_eV": {"r²SCAN": 0.91, "HSE06": 0.59, "DD-PBE0": 0.25, "HISS": 0.08, "HSE06, relaxed": 0.58}, "of_which_the_images'_correction_in_r²SCAN_eV": 0.07, "relaxed_at_+1,_in_r²SCAN_at_the_lower_cutoff": {"over_the_form_given_at_+1_eV": 0.9, "film's_furthest_atom_from_its_first_place_Å": 1.88}}], "level_(+1/−1)_from_the_conduction_edge_eV": {"r²SCAN": 0.99, "HSE06": 0.73, "DD-PBE0": 0.4, "HISS": 0.27, "HSE06, relaxed": 0.69}, "that_level_with_each_form_at_−1_eV": {"searched as H⁻ on metal": {"r²SCAN": 1.32, "HSE06": 1.16, "DD-PBE0": 0.83, "HISS": 0.74, "HSE06, relaxed": 1.11}, "searched as a hydroxyl beside two trapped electrons": {"r²SCAN": 0.99, "HSE06": 0.73, "DD-PBE0": 0.4, "HISS": 0.27, "HSE06, relaxed": 0.69}}, "that_level_with_the_lower_forms_one_hop_away_eV": {"r²SCAN": 0.99, "HSE06": 0.73, "DD-PBE0": 0.4, "HISS": 0.27, "HSE06, relaxed": 0.69}, "stable_charge_at_the_conduction_edge,_before_any_hop": {"r²SCAN": "+1", "HSE06": "+1", "DD-PBE0": "+1", "HISS": "+1", "HSE06, relaxed": "+1"}, "those_methods_agree_on_it": true, "notes": ["In the second form at −1, a start whose charge was trapped further off, and so doesn't count as this defect's, lay 0.6 eV lower in the search.", "In the second form at −1, the film doesn't go back once the defect is undone, but in r²SCAN stays 1.26 eV over where it began."], "note_on_the_runs": "A run of rough relaxations has up to four, with the time of all and the steps of the longest.", "run_times": ["rough r²SCAN relaxations of a search, in our DFT code, 65 runs (150 to 151 atoms): 61 to 2,594 s each on 4 vCPUs (AMD EPYC, Intel Xeon).", "relaxations with a learned potential, and not DFT, 2 runs (151 atoms): 4 to 5 s each on one shared H100.", "r²SCAN relaxation and single point, in our DFT code, 5 runs (150 to 151 atoms): 135 to 507 s each on 8 vCPUs (AMD EPYC, Intel Xeon).", "single points in HSE06, DD-PBE0, HISS, with the search for lower states, in our DFT code, 4 runs (150 to 151 atoms): 40 to 65 s each on one H100.", "HSE06 relaxation and single point, in our DFT code, 4 runs (150 to 151 atoms): 24 to 35 s each on one H100.", "r²SCAN force constants by finite differences, in our DFT code, 3 runs (151 atoms): 163 to 750 s each on 8 vCPUs (AMD EPYC, Intel Xeon).", "the molecule H₂ in each method, in our DFT code (2 atoms): 73 s on one H200.", "single points in r²SCAN, HSE06, DD-PBE0, HISS, with the search for lower states, in our DFT code (150 atoms): 102 s on one H100.", "single points in HSE06, with the search for lower states, in our DFT code (150 atoms): 49 s on one H100."]}